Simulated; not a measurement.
{"step": "H in the O vacancy → the vacancy + H on a nearby anion, in a cell of charge +1", "site": "a vacancy of O", "place": "5.5 Å into the amorphous HfO₂ from interface 1, amorphous HfO₂ under amorphous Al₂O₃", "stack": "amorphous HfO₂ on amorphous Al₂O₃", "series": ["the reactions of one O vacancy (at O90, a vacancy of O) in a stack of amorphous HfO₂ on amorphous Al₂O₃, by the reagent", "the step H in the O vacancy → the vacancy + H on a nearby anion, in a cell of charge +1, at the O vacancy of amorphous HfO₂ in a stack of amorphous HfO₂ on amorphous Al₂O₃, by its depth at interface 1, amorphous HfO₂ under amorphous Al₂O₃"], "model": "The clean cell has 250 atoms and is 11.0 × 11.0 Å in the plane. It repeats 12 Å of amorphous HfO₂ and 11 Å of amorphous Al₂O₃, with no vacuum. The periodic stack has 12 Å of amorphous HfO₂ and 11 Å of amorphous Al₂O₃, with two abrupt interfaces and no hydrogen. Both glasses were melted and quenched together, with walls to keep their cations from mixing, on the learned potential NEP89, and then annealed on the learned potential PET-MAD, while a restraint kept the layers from polarising along the normal. This one was chosen from 8 that r²SCAN relaxed, by their energies, gaps, built-in fields and odd coordinations. r²SCAN aged it by keeping whichever of 210 local disturbances lowered it, and relaxed its atoms and its period at a fixed area. It is one model of many possible local structures.", "method": "Plane-wave PAW DFT in our DFT code, with waves that fade out about a cutoff of 510 eV and end at 561, the one k-point (¼, ¼, ¼) and 0.01 eV of Gaussian smearing. A model of springs sketched routes for this step, with its possible partners and the sides from which they meet. A learned potential followed those, and proposed 4 routes. The meta-GGA r²SCAN took a single point at each one's top, and relaxed the ends of each, with all atoms free in a fixed lattice. It ran a climbing-image nudged elastic band of five inner images on 3 of them, and the one with about the lowest top is given, with a preference for the named bonds and for low ends. The screened hybrid HSE06 then relaxed that route's ends and band again. The values in the double range-separated hybrid HISS are single points on HSE06's structures. A charge's periodic images are removed by this study's own solution of Komsa and Pasquarello's model for layered dielectrics. A band edge is the bulk's in the same functional, lined up by the potential in its layer. Every functional's start, top and end were solved with a search for lower electronic states. This is one step at one site of one model, and another mechanism can be lower. The energies have no vibrations, tunnelling or temperature.", "known_errors": "Against 10 measured activation energies of H₂'s reaction with dangling bonds and of the H's loss, with zero-point terms, HSE06 was 0.35 eV off on average (16% of their size). That missed our marks, but beat predicting no change between like cases. The others' mean misses were: HISS 0.36 eV (17%), r²SCAN 0.39 eV (18%). At the Si and Ge of a channel, its barriers counted from H₂ in the gas were on average 0.33 eV too low (21%), and its energies to free an H atom 0.48 eV too high (18%). Some of the measured barriers count from H₂ dissolved in the oxide, which could move that first error by 0.1 eV (6%) either way. Those are all in Si, SiGe, SiC or SiO₂, and no other material's, passivant's or step's energy was checked. In 162 cases drawn at random, a wider search from another seed found a top over 0.1 eV lower in r²SCAN for 11, by up to 1.05 eV (65% of its barrier). In 124 cases, VASP's r²SCAN barrier on the same structures differed by 0.01 eV on average (0.9%).", "conventions": "The reaction energy is the end's less the start's. Each is this route's own local minimum, with the reactants or the products side by side, and their lowest form can lie well under it. Atoms keep their numbers in the clean stack, but for added ones and the site's own H, which follow those, and z runs across the layers. Each near atom is given in one periodic image, so a bond may cross the cell's edge. An IAO charge is an atom's charge in our DFT code's intrinsic atomic orbitals. This thin cell's gap is wider than the bulk's, so it can hold a carrier on atoms that it would leave in a thick layer.", "bonds_in_HSE06": {"broken": ["Hf6–H251", "Hf40–H251"], "formed": ["O77–H251"]}, "barrier_eV": {"HSE06": 3.04, "HISS": 3.29, "r²SCAN": 3.07}, "reverse_barrier_eV": {"HSE06": 1.03, "HISS": 1.14, "r²SCAN": 0.93}, "reaction_energy_eV": {"HSE06": 2.01, "HISS": 2.15, "r²SCAN": 2.13}, "agreement_of_the_functionals": {"spread_of_the_barrier": "0.25 eV, or 8% of HSE06's barrier", "all_give_the_reaction_energy_one_sign": true}, "paths": {"HSE06": {"distance_along_it_angstrom": [0.0, 0.72, 1.4, 2.19, 2.81, 3.35, 3.87], "uncorrected_energy_eV": [0.0, 0.14, 0.93, 3.03, 2.46, 2.23, 2.01], "lengths_angstrom": {"Hf6–H251": [2.21, 2.22, 2.11, 2.1, 2.38, 2.51, 2.65], "Hf28–H251": [2.55, 2.72, 2.49, 2.33, 2.51, 2.73, 2.91], "Hf40–H251": [2.14, 2.33, 2.94, 3.52, 4.01, 4.32, 4.28], "O57–H251": [2.57, 2.52, 2.07, 1.19, 1.01, 1.1, 1.54], "O77–H251": [3.17, 2.74, 2.26, 2.01, 1.63, 1.32, 1.0]}}, "r²SCAN": {"distance_along_it_angstrom": [0.0, 0.64, 1.42, 2.16, 2.73, 3.22, 3.72], "uncorrected_energy_eV": [0.0, 0.12, 1.14, 3.06, 2.57, 2.33, 2.13], "lengths_angstrom": {"Hf6–H251": [2.21, 2.21, 2.08, 2.11, 2.37, 2.53, 2.65], "Hf28–H251": [2.55, 2.69, 2.42, 2.33, 2.52, 2.77, 2.91], "Hf40–H251": [2.13, 2.3, 3.0, 3.54, 4.01, 4.29, 4.29], "O57–H251": [2.57, 2.52, 1.97, 1.18, 1.01, 1.2, 1.53], "O77–H251": [3.16, 2.77, 2.25, 1.99, 1.62, 1.21, 1.01]}}}, "hydrogen's_vibrations_in_r²SCAN": {"moving_atoms_with_all_others_held": ["H251"], "harmonic_modes_per_cm": {"start": [704, 883, 1204], "top": ["1246i", 1062, 1473], "end": [989, 1195, 2727]}, "zero_point_energy_to_add_eV": {"barrier": {"H": -0.016, "D": -0.011}, "reverse_barrier": {"H": -0.147, "D": -0.104}, "reaction_energy": {"H": 0.131, "D": 0.093}}}, "rates": {"about": "Estimates as (kT/h) exp(−barrier/kT), with any zero-point term above, and with no entropy or tunnelling. They are for atoms that already lie as at that end, so the supply of a reactant isn't in them. A barrier under 0.15 eV has none, nor has a path with no top between its ends, or an end that is held or that lies over a dip. The isotope ratio is from the harmonic partition functions of the modes above. An error of 0.1 eV is a factor of 18 at 125 °C, and of 6 at 400 °C.", "forward at 125 °C": {"log10_per_second": {"HSE06": -25.4, "HISS": -28.5, "r²SCAN": -25.7}, "spread_in_decades": 3.1, "rate_over_that_with_D_for_every_moving_H": 1.3}, "forward at 400 °C": {"log10_per_second": {"HSE06": -9.5, "HISS": -11.4, "r²SCAN": -9.7}, "spread_in_decades": 1.9, "rate_over_that_with_D_for_every_moving_H": 1.4}, "reverse at 125 °C": {"log10_per_second": {"HSE06": 1.7, "HISS": 0.3, "r²SCAN": 3.0}, "spread_in_decades": 2.7, "rate_over_that_with_D_for_every_moving_H": 3.6}, "reverse at 400 °C": {"log10_per_second": {"HSE06": 6.5, "HISS": 5.7, "r²SCAN": 7.3}, "spread_in_decades": 1.6, "rate_over_that_with_D_for_every_moving_H": 2.2}}, "electrons_in_HSE06": {"gap of amorphous HfO₂, eV": 5.55, "start": {"iao_charges": {"H251": -0.36, "Hf40": 1.52, "Hf6": 1.5, "Hf28": 1.55, "O57": -0.75}}, "top": {"iao_charges": {"H251": 0.16, "Hf40": 1.42, "Hf6": 1.34, "Hf28": 1.5, "O57": -0.75}, "localised orbitals over the valence edge of amorphous HfO₂": [{"eV": 2.74, "spin": "both", "filling": 1.0, "largest_shares": {"H251": 0.29, "Hf40": 0.11, "O57": 0.09, "Hf6": 0.08}}, {"eV": 5.47, "spin": "both", "filling": 0.0, "largest_shares": {"Hf6": 0.14, "Hf40": 0.07, "H251": 0.07, "Hf8": 0.06}}]}, "end": {"iao_charges": {"H251": 0.35, "Hf40": 1.29, "Hf6": 1.33, "Hf28": 1.46, "O57": -0.77}, "localised orbitals over the valence edge of amorphous HfO₂": [{"eV": 3.29, "spin": "both", "filling": 1.0, "largest_shares": {"Hf40": 0.24, "Hf6": 0.15, "Hf8": 0.09, "Hf28": 0.06}}, {"eV": 5.54, "spin": "both", "filling": 0.0, "largest_shares": {"Hf40": 0.1, "Hf8": 0.07, "Hf6": 0.07, "Hf28": 0.07}}]}}, "ends_in_HSE06": {"start": [{"atom": "H251", "bonds_angstrom": {"Hf40": 2.142, "Hf6": 2.214}, "bond_angles_degrees": [155.1]}, {"atom": "Hf40", "bonds_angstrom": {"O47": 2.02, "O179": 2.057, "O104": 2.062, "O50": 2.137, "H251": 2.142, "O89": 2.186, "O226": 2.605}}, {"atom": "Hf6", "bonds_angstrom": {"O213": 2.018, "O56": 2.026, "O57": 2.049, "O194": 2.053, "H251": 2.214, "O43": 2.324, "O92": 2.427}}, {"atom": "Hf28", "bonds_angstrom": {"O222": 1.921, "O58": 2.039, "O57": 2.124, "O79": 2.125, "O89": 2.125, "O184": 2.546}}, {"atom": "O57", "bonds_angstrom": {"Hf6": 2.049, "Hf1": 2.064, "Hf28": 2.124}, "bond_angles_degrees": [112.4, 115.3, 130.4]}], "end": [{"atom": "H251", "bonds_angstrom": {"O77": 0.999}}, {"atom": "Hf40", "bonds_angstrom": {"O179": 2.055, "O104": 2.07, "O47": 2.107, "O89": 2.186, "O50": 2.311, "O226": 2.385}}, {"atom": "Hf6", "bonds_angstrom": {"O56": 2.02, "O213": 2.026, "O194": 2.076, "O57": 2.09, "O43": 2.4, "O92": 2.427}}, {"atom": "Hf28", "bonds_angstrom": {"O222": 1.953, "O58": 2.035, "O89": 2.097, "O79": 2.138, "O57": 2.179, "O184": 2.444}}, {"atom": "O57", "bonds_angstrom": {"Hf1": 2.087, "Hf6": 2.09, "Hf28": 2.179}, "bond_angles_degrees": [106.9, 118.5, 129.2]}]}, "near_atoms_in_HSE06_angstrom": {"start": {"H251": [-0.23, 1.45, 0.64], "O57": [0.38, -0.19, -1.25], "O77": [0.28, -1.64, 1.12], "Hf6": [1.72, 1.04, -0.32], "Hf28": [-1.55, 0.69, -1.41], "O58": [-2.17, -0.94, -0.36], "Hf8": [0.85, -0.44, 2.76], "O213": [2.18, 0.56, 1.58], "O89": [-2.66, 1.63, 0.14], "Hf1": [1.19, -1.81, -2.23], "O79": [-0.2, 1.81, -2.61], "Hf33": [-1.46, -2.84, 0.17], "O97": [-0.6, -2.62, -1.77], "O43": [2.96, -0.49, -1.56], "O56": [1.65, 3.05, -0.07], "Hf40": [-1.62, 2.57, 1.82], "O226": [0.09, 1.44, 3.43], "O179": [-2.46, 0.81, 2.45], "Hf4": [1.55, -3.23, 1.3], "O114": [2.36, -2.9, -0.75], "O222": [-2.47, -0.08, -2.91], "O92": [2.52, 1.99, -2.41], "O105": [0.97, -0.69, -3.93], "O194": [3.71, 1.55, -0.19], "O111": [-0.85, 4.05, -0.97], "O184": [-2.9, 2.69, -2.22], "O104": [-0.36, 4.2, 1.92], "Hf5": [3.39, 3.47, -1.18]}, "top, those over 0.1 Å from the start": {"H251": [0.0, 0.0, 0.0], "O57": [0.33, -0.2, -1.13], "O77": [0.23, -1.72, 1.02], "Hf28": [-1.66, 0.77, -1.45], "Hf8": [0.74, -0.35, 2.57], "O213": [2.3, 0.57, 1.62], "Hf40": [-1.54, 2.54, 1.89], "O226": [0.02, 1.5, 3.36], "O179": [-2.59, 0.91, 2.55], "O184": [-2.84, 2.6, -2.21]}, "end, those over 0.1 Å from the start": {"H251": [0.24, -1.04, 0.2], "O57": [0.4, -0.3, -1.15], "O77": [0.21, -1.6, 1.03], "Hf8": [0.82, -0.24, 2.74], "O89": [-2.57, 1.63, 0.21], "O79": [-0.11, 1.76, -2.54], "Hf33": [-1.57, -2.93, 0.12], "Hf40": [-1.46, 2.52, 1.87], "O226": [0.05, 1.55, 3.44], "O179": [-2.61, 0.98, 2.6], "O114": [2.31, -2.84, -0.67], "O184": [-2.8, 2.61, -2.18]}}, "other_routes_in_r²SCAN": ["Its top lies 0.03 eV under the given one's.", "Its top lies 0.14 eV over the given one's."], "run_times": ["r²SCAN relaxation in our DFT code (250 atoms): 68 s on 16 vCPUs (AMD EPYC).", "r²SCAN single point with a search for lower states in our DFT code, 4 runs (250 atoms): 233 to 1,805 s each on 16 vCPUs (AMD EPYC, Intel Xeon, Intel Xeon 6975P-C).", "sketches of the reaction's routes from a model of springs: 4 s on 2 vCPUs (Intel Xeon).", "searches for saddles and their ends with a learned potential, and not DFT (250 atoms): 24 s on one shared H100.", "r²SCAN single point in our DFT code, 4 runs (250 atoms): 46 to 142 s each on 16 vCPUs (AMD EPYC, Intel Xeon).", "r²SCAN relaxation of a reaction's end in our DFT code, 8 runs (250 atoms): 96 to 469 s each on 16 vCPUs (AMD EPYC, Intel Xeon).", "r²SCAN elastic band in our DFT code, 3 runs (250 atoms): 1,806 to 3,629 s each on 16 vCPUs (Intel Xeon).", "HSE06 relaxation in our DFT code (250 atoms): 497 s on 16 vCPUs (AMD EPYC).", "HSE06 single point with a search for lower states in our DFT code (250 atoms): 50 s on one H200.", "HSE06 relaxation of a reaction's end in our DFT code, 2 runs (250 atoms): 711 to 884 s each on 16 vCPUs (AMD EPYC 9755, Intel Xeon 6975P-C).", "HSE06 elastic band in our DFT code (250 atoms): 6,780 s on 32 vCPUs (AMD EPYC 9755).", "HSE06 single point with a search for lower states in our DFT code, 3 runs (250 atoms): 1,048 to 4,149 s each on 32 vCPUs (AMD EPYC, Intel Xeon).", "HISS single point with a search for lower states in our DFT code, 3 runs (250 atoms): 1,217 to 2,242 s each on 32 vCPUs (AMD EPYC, AMD EPYC 9755).", "HISS single point with a search for lower states in our DFT code (250 atoms): 88 s on one H200.", "r²SCAN displacements of hydrogen in our DFT code, 3 runs (250 atoms): 282 to 365 s each on 16 vCPUs (AMD EPYC, AMD EPYC 9755, Intel Xeon)."]}